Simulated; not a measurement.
{"formula": "Sc3O", "space_group": "P6_3/mcm", "property": "surface energy and work function", "of": {"face": "(1 0 -1 0)", "termination": "Sc, with ScO at 1.55 Å beneath it as cut"}, "method": {"name": "r²SCAN on a slab", "program": "dft", "known_error": "In our r²SCAN tests, work functions were 0.2 eV too low on average and up to 0.7 (37 faces of 16 crystals), and five elements' mean surface energies within 21% of measurement; compounds' are untested."}, "notes": ["The surface stress is rough: in our test on one face of a metal, it went from 0.8 to 1.9 N/m with the mesh and the thickness.", "The cut breaks 40.0 Sc–Sc (3.34 to 3.37 Å) bonds per nm², for the two new faces together.", "The slab is bare and stoichiometric. A learned potential (PET-OMat) chose its cut and starting positions, from which r²SCAN relaxed it. A reconstruction may have been missed, and no other thickness was tried."], "values": {"surface_energy_J_per_m2": 1.47, "work_function_eV": 3.5, "tensile_surface_stress_averaged_over_directions_N_per_m": 2.0, "outer_atoms_move_out_from_slab_middle_A": {"Sc": -0.05}}, "structure": {"cell": {"a": 5.641, "c": 5.319}, "sites": [["Sc", "6g", 0.3161, 0, 0.25], ["O", "2b", 0, 0, 0]], "relaxed_in": "r²SCAN", "starting_structure": "a calculated one from the Alexandria database", "slab": {"atoms": 24, "thickness_A": 14.7, "surface_cell": {"a": 5.32, "b": 5.64, "gamma": 90.0}}}, "ground_state": {"method": "r²SCAN", "program": "dft", "energy_above_hull_meV_per_atom": 32, "magnetic_order": "none"}, "notes_on_the_results": {"notes": ["Another cut of this face gives 1.38 J/m², as the mean of its two sides."]}, "run_times": {"this_property": ["The learned potential PET-OMat, first guess at the structure, which DFT may not use (8 atoms): 8 s on 4 vCPUs (AMD EPYC).", "The learned potential PET-OMat, screening and relaxations of candidate slabs, 3 runs (at most 112 atoms): from 29 s (1 face) to 2.4 min (13 faces) on 16 vCPUs (Intel Xeon), summing to 3.6 min.", "r²SCAN relaxation in a fixed cell, 6 runs (cell with vacuum): from 21 s (24 atoms, 49 k-points, 5 steps) to 3.1 min (80 atoms, 15 k-points, 6 steps) on 16 vCPUs, summing to 7.0 min.", "r²SCAN single point, 8 runs: from 22 s (24 atoms, 110 k-points, cell with vacuum) to 4.7 min (80 atoms, 28 k-points, cell with vacuum) on 16 vCPUs, summing to 10 min.", "r²SCAN single point, 3 runs (8 atoms): from 14 s (1,300 k-points) to 44 s (1,540 k-points) on 4 vCPUs (AMD EPYC), summing to 96 s.", "Together these used 5.7 vCPU-hours.", "These runs were for 6 cuts of its faces together."]}}